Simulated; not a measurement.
{"series": "Guests put into the same voids of amorphous Ti₆₀Ni₄₀", "what_changes": "the guest", "about": "These values are gathered from the members' own records, and the series may have further members that aren't given here. A pair of members is compared in the methods that have both. The methods disagree on it if two put it in opposite orders, each by more than any stated margin, and it's otherwise too close to tell if one is within that margin. Signs are counted likewise. A percentage is null where the mean size is within the margin. Agreement between methods doesn't show that they're right.", "quantities": [{"quantity": "the mean solution energy of an extra atom that was put into a void, against its element, in eV", "methods_and_checks": ["Plane-wave PAW DFT, on paths that a learned potential proposed, in cells of 100 to 120 atoms that learned potentials quenched. The other methods are single points on them, and PBEsol's and RPBE's are scaled to their own volumes. This missed its check. In 16 scored cases in glasses of metals alone, the main method's mean barrier was on average 48% from the measured activation energy of diffusion (Hahn et al., 1987; Dörner and Mehrer, 1991; Sharma et al., 1994; Faupel et al., 2003; Rigoni et al., 2024), and too low in all, where our mark was 20%. So these single hops' barriers and rates shouldn't be taken for those of long-range diffusion. Changes between guests in one glass were off by a mean of 0.18 eV, or 65% of their measured size, and 8 of the 8 over 0.3 eV had the right sign. Ag's mean barrier in CuZr was 32% over a doubtful measurement that we had set aside beforehand. No solution energy was checked. Sites differ, so in nitrides and carbides a case's mean solution energy has a standard error of about 0.24 eV (34% of its typical size), and its mean barrier one of 0.23 eV (18%). In other hosts those are 0.16 eV (26%) and 0.18 eV (16%)."], "members": [{"member": "Li"}, {"member": "Be"}, {"member": "B"}, {"member": "Na"}, {"member": "Mg"}, {"member": "Al"}, {"member": "Si"}, {"member": "P"}, {"member": "K"}, {"member": "Ti"}, {"member": "V"}, {"member": "Cr"}, {"member": "Mn"}, {"member": "Fe"}, {"member": "Co"}, {"member": "Ni"}, {"member": "Cu"}, {"member": "Zn"}, {"member": "Ga"}, {"member": "Ge"}, {"member": "Y"}, {"member": "Zr"}, {"member": "Nb"}, {"member": "Mo"}, {"member": "Ru"}, {"member": "Rh"}, {"member": "Pd"}, {"member": "Ag"}, {"member": "In"}, {"member": "Sn"}, {"member": "Sb"}, {"member": "La"}, {"member": "Hf"}, {"member": "Ta"}, {"member": "W"}, {"member": "Re"}, {"member": "Ir"}, {"member": "Pt"}, {"member": "Au"}]}, {"quantity": "the mean barrier of the lowest single hop that was found from where it came to rest, in eV", "methods_and_checks": ["Plane-wave PAW DFT, on paths that a learned potential proposed, in cells of 100 to 120 atoms that learned potentials quenched. The other methods are single points on them, and PBEsol's and RPBE's are scaled to their own volumes. This missed its check. In 16 scored cases in glasses of metals alone, the main method's mean barrier was on average 48% from the measured activation energy of diffusion (Hahn et al., 1987; Dörner and Mehrer, 1991; Sharma et al., 1994; Faupel et al., 2003; Rigoni et al., 2024), and too low in all, where our mark was 20%. So these single hops' barriers and rates shouldn't be taken for those of long-range diffusion. Changes between guests in one glass were off by a mean of 0.18 eV, or 65% of their measured size, and 8 of the 8 over 0.3 eV had the right sign. Ag's mean barrier in CuZr was 32% over a doubtful measurement that we had set aside beforehand. No solution energy was checked. Sites differ, so in nitrides and carbides a case's mean solution energy has a standard error of about 0.24 eV (34% of its typical size), and its mean barrier one of 0.23 eV (18%). In other hosts those are 0.16 eV (26%) and 0.18 eV (16%)."]}, {"quantity": "the mean energy at that hop's top, against the guest's element, in eV", "methods_and_checks": ["Plane-wave PAW DFT, on paths that a learned potential proposed, in cells of 100 to 120 atoms that learned potentials quenched. The other methods are single points on them, and PBEsol's and RPBE's are scaled to their own volumes. This missed its check. In 16 scored cases in glasses of metals alone, the main method's mean barrier was on average 48% from the measured activation energy of diffusion (Hahn et al., 1987; Dörner and Mehrer, 1991; Sharma et al., 1994; Faupel et al., 2003; Rigoni et al., 2024), and too low in all, where our mark was 20%. So these single hops' barriers and rates shouldn't be taken for those of long-range diffusion. Changes between guests in one glass were off by a mean of 0.18 eV, or 65% of their measured size, and 8 of the 8 over 0.3 eV had the right sign. Ag's mean barrier in CuZr was 32% over a doubtful measurement that we had set aside beforehand. No solution energy was checked. Sites differ, so in nitrides and carbides a case's mean solution energy has a standard error of about 0.24 eV (34% of its typical size), and its mean barrier one of 0.23 eV (18%). In other hosts those are 0.16 eV (26%) and 0.18 eV (16%)."]}]}